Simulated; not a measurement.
{"guest": "I", "face": "RhAl(110)", "about": "I in place of Al, from the face inwards. That bears on whether it gathers at the face of a growing film of RhAl, or is buried in it. The face was cut from the crystal with a = 2.99 Å, with Al and Rh outermost.", "method": "Plane-wave PAW DFT in VASP 6.6.1, with its usual datasets at 450 eV. rev-vdW-DF2 made the structures, from the proposals of the learned potential PET-MAD. RPBE, BEEF-vdW and r²SCAN+rVV10 are single points on those, with all lengths scaled to each one's own lattice. The face is an ideal one, in a small cell with no other defect, and energies are electronic unless they say otherwise. The slab is Al36Rh36, 10.7 Å thick with its lowest 24 atoms held, in a cell of 0.76 nm² by 24.1 Å. Its k-mesh is 3×3 for structures and 4×4 shifted for energies, which are extrapolated from a Gaussian smearing of 0.2 eV, and have a dipole correction. The slab's runs have no spin, and each state was tested for a magnet from one start in rev-vdW-DF2. Against rev-vdW-DF2's, lengths are +1.1% in RPBE, +0.7% in BEEF-vdW, -0.5% in r²SCAN+rVV10. The guest is counted from HI less ½ H2, in the gas, and the atom that it replaces from solid Al, which needn't be in equilibrium with this compound.", "search": "One Al atom was replaced in each of 3 of its planes. At each site, PET-MAD relaxed 32 starts up to 1.5 Å off the site, and DFT the lowest one or two that stayed within 2.4 Å of it and left the other atoms on theirs. Any structure in which whole planes of the film had slid was set aside, even if lower, since these values are for the unfaulted film. The guest may be lower between the atoms, on top of the face, or where a neighbour has filled the site, none of which is sought here, and nor is any barrier.", "known_errors": ["Our check against measurements, mostly quoted ones, had only lone atoms in pure metals, with no halogen and only two on a lattice site. It added the interstitials' zero-point energies. For the deepest H's energy against the enthalpy of solution in the bulk, in 14 cases (H), rev-vdW-DF2 was off by a mean 0.11 eV (24% of their mean size), and by 21% in the changes between them, which met our mark. The first figure is 42% in RPBE, 52% in BEEF-vdW and 23% in r²SCAN+rVV10. For the face's state against the deepest, beside the enthalpy of segregation, in 15 cases (C, S, Si and H), rev-vdW-DF2 was off by a mean 0.29 eV (23% of their mean size), and by 56% in the changes between them, which missed our mark. The first figure is 25% in RPBE, 25% in BEEF-vdW and 30% in r²SCAN+rVV10. Those on a lattice site were off by 0.70 eV (50%) and 0.75 eV (79%), against measurements that we had marked beforehand as weak.", "In random samples, the differences between a case's states and tops moved by a mean 0.01 eV (1% of their mean size) and at most 0.10 eV, in 174 cases, with two more k-points each way in rev-vdW-DF2. Lone atoms' formation energies then moved by a mean 0.01 eV (1% of their mean size) and at most 0.14 eV, in 171 cases. The Bader charges' grid wasn't tested.", "Our DFT code, a second code with its own datasets, differed on the energies between states and tops by a mean 0.02 eV (1% of their mean size) and at most 0.14 eV, in 122 cases, and in r²SCAN+rVV10 by a mean 0.02 eV (1% of their mean size) and at most 0.15 eV, in 122 cases. It didn't repeat the formation energies.", "On lattice sites, a larger slab moved those differences in rev-vdW-DF2 by a mean 0.11 eV (13% of their mean size) and at most 0.53 eV, in 18 cases, and the formation energies by a mean 0.09 eV (5% of their mean size) and at most 0.59 eV, in 20 cases.", "Between the atoms, a larger slab moved those differences in rev-vdW-DF2 by a mean 0.08 eV (4% of their mean size) and at most 0.37 eV, in 9 cases, and the formation energies by a mean 0.05 eV (4% of their mean size) and at most 0.20 eV, in 9 cases.", "With three times the starts, on the same potential, 1 of 119 states and 1 of 15 tops were new or over 0.05 eV lower."], "sites": [{"site_under_the_outermost_atoms_Å": 0.0, "the_guest_lies": "beside or over the vacancy, rather than in it", "formation_energy_eV": {"rev-vdW-DF2": 0.48, "RPBE": 1.02, "BEEF-vdW": 0.59, "r²SCAN+rVV10": 0.55, "range": "0.54 eV, 82% of their mean size", "signs": "agree"}, "energy_over_that_at_4.3_Å_eV": {"rev-vdW-DF2": -5.52, "RPBE": -5.52, "BEEF-vdW": -5.59, "r²SCAN+rVV10": -6.32, "range": "0.80 eV, 14% of their mean size", "signs": "agree"}, "in_rev-vdW-DF2": {"move_off_the_site_Å": 1.19, "height_over_the_clean_face's_outermost_atoms_Å": 1.19, "nearest_neighbours_Å": {"Rh": [2.88, 2.89, 2.9, 2.93], "Al": [3.25, 3.29]}, "bader_charge_e": -0.14, "largest_move_of_a_film_atom_Å": 0.11, "it_and_its_neighbours_Å": "I 0.00 0.00 1.19; Rh 2.45 -0.63 -0.18; Rh -1.52 -2.05 -0.18; Rh -2.46 0.68 -0.18; Rh 1.51 2.10 -0.18; Al 0.99 -2.80 -0.11; Al -1.00 2.85 -0.11"}}, {"site_under_the_outermost_atoms_Å": 2.2, "the_guest_lies": "in the site", "formation_energy_eV": {"rev-vdW-DF2": 5.06, "RPBE": 5.7, "BEEF-vdW": 5.35, "r²SCAN+rVV10": 5.77, "range": "0.71 eV, 13% of their mean size", "signs": "agree"}, "energy_over_that_at_4.3_Å_eV": {"rev-vdW-DF2": -0.94, "RPBE": -0.84, "BEEF-vdW": -0.84, "r²SCAN+rVV10": -1.11, "range": "0.27 eV, 29% of their mean size", "signs": "agree"}, "in_rev-vdW-DF2": {"move_off_the_site_Å": 0.24, "height_over_the_clean_face's_outermost_atoms_Å": -1.95, "nearest_neighbours_Å": {"Rh": [2.5, 2.5, 2.64, 2.64, 2.64, 2.64, 2.86, 2.86]}, "bader_charge_e": 0.24, "largest_move_of_a_film_atom_Å": 0.34, "it_and_its_neighbours_Å": "I 0.00 0.00 -1.95; Rh 0.53 -1.50 -0.02; Rh -0.53 1.50 -0.02; Rh 1.50 2.15 -2.26; Rh -1.50 -2.15 -2.26; Rh 2.52 -0.73 -2.25; Rh -2.52 0.73 -2.25; Rh -0.51 1.43 -4.37; Rh 0.51 -1.43 -4.37"}}, {"site_under_the_outermost_atoms_Å": 4.3, "the_guest_lies": "in the site", "formation_energy_eV": {"rev-vdW-DF2": 6.0, "RPBE": 6.53, "BEEF-vdW": 6.19, "r²SCAN+rVV10": 6.88, "range": "0.88 eV, 14% of their mean size", "signs": "agree"}, "in_rev-vdW-DF2": {"move_off_the_site_Å": 0.08, "height_over_the_clean_face's_outermost_atoms_Å": -4.23, "nearest_neighbours_Å": {"Rh": [2.61, 2.61, 2.66, 2.66, 2.66, 2.66, 2.71, 2.71], "Al": [3.06, 3.06, 3.09, 3.09, 3.11, 3.11]}, "bader_charge_e": 0.21, "largest_move_of_a_film_atom_Å": 0.17, "it_and_its_neighbours_Å": "I 0.00 0.00 -4.23; Rh -0.51 1.45 -2.12; Rh 0.51 -1.45 -2.12; Rh 1.53 2.17 -4.28; Rh -1.53 -2.17 -4.28; Rh -2.56 0.73 -4.29; Rh 2.56 -0.73 -4.29; Rh -0.51 1.45 -6.46; Rh 0.51 -1.45 -6.46; Al -1.02 2.88 -4.26; Al 1.02 -2.88 -4.26; Al -2.04 -0.72 -2.03; Al 2.04 0.72 -2.03; Al 2.03 0.72 -6.47; Al -2.03 -0.72 -6.47"}}], "run_times": ["rev-vdW-DF2 single points on a crystal at several volumes in VASP, 2 runs (1 to 2 atoms): 364 to 419 s each on 16 vCPUs (AMD EPYC).", "RPBE single points on a crystal at several volumes in VASP, 2 runs (1 to 2 atoms): 19 to 27 s each on 16 vCPUs (AMD EPYC).", "BEEF-vdW single points on a crystal at several volumes in VASP, 2 runs (1 to 2 atoms): 347 to 402 s each on 16 vCPUs (AMD EPYC).", "r²SCAN+rVV10 single points on a crystal at several volumes in VASP, 2 runs (1 to 2 atoms): 100 to 111 s each on 16 vCPUs (AMD EPYC).", "a search with the learned potential PET-MAD, 4 runs (72 atoms): 35 to 68 s each on 16 vCPUs (AMD EPYC, Intel Xeon).", "rev-vdW-DF2 relaxation of a slab in VASP, with the learned potential PET-MAD choosing the steps, 5 runs (72 atoms): 628 to 1,335 s each on 16 vCPUs (AMD EPYC).", "rev-vdW-DF2 single point on a slab in VASP, with Bader's charges by critic2, 4 runs (72 atoms): 408 to 1,103 s each on 16 vCPUs (AMD EPYC, Intel Xeon).", "RPBE, BEEF-vdW and r²SCAN+rVV10 single points on a slab in VASP, 4 runs (72 atoms): 1,919 to 5,544 s each on 16 vCPUs (AMD EPYC, Intel Xeon).", "rev-vdW-DF2 test for spin in VASP, 4 runs (72 atoms): 1,682 to 9,857 s each on 16 vCPUs (AMD EPYC, Intel Xeon).", "rev-vdW-DF2 relaxation of a molecule, and its single points in four functionals, in VASP, 2 runs (2 atoms): 132 to 291 s each on 16 vCPUs (AMD EPYC, Intel Xeon)."]}